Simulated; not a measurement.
{"formula": "CrMnRu", "space_group": "Imma", "property": "plasma frequency and Fermi velocity", "method": {"name": "r²SCAN", "program": "The DFT code and BoltzTraP2 26.3.1", "known_error": "In our tests on 28 metals, its plasma frequencies missed the measured ones by 13% in the median and were mostly too high, most of all in the magnets Fe and FeSn, at 1.7 and 2.6 times the measured."}, "notes": ["BoltzTraP2 interpolated the bands from 3375 irreducible k-points. The sums over the Fermi surface are at 300 K, without spin–orbit coupling. The plasma frequency is Drude's, unscreened. All electrons are taken to have one mean free path λ, which isn't calculated. Correlations that make electrons heavier are left out.", "These are the figures of the magnetic order that is given, and can change much with that order.", "The remaining notes are on the crystal's structure and ground state.", "r²SCAN can give a metal moments that are too large, or that the real one lacks, and can choose the wrong order."], "structure": {"cell": {"a": 4.723, "b": 4.735, "c": 6.551}, "sites": [["Cr", "4c", 0.25, 0.25, 0.25], ["Mn", "4a", 0, 0, 0], ["Ru", "4e", 0, 0.25, 0.628]], "relaxed_in": "r²SCAN", "starting_structure": "a calculated one from the Alexandria database"}, "values": {"plasma_frequency_eV": 3.87, "rms_fermi_velocity_1e5_m_per_s": 2.76, "resistivity_times_mean_free_path_1e-16_ohm_m2": 10.2, "lowest_plasma_frequency_eV": 3.21, "highest_plasma_frequency_eV": 4.16, "resistivity_times_mean_free_path_along_best_axis_1e-16_ohm_m2": 8.91, "resistivity_times_mean_free_path_along_worst_axis_1e-16_ohm_m2": 14.5, "spin_polarisation_of_current_percent": 13}, "ground_state": {"method": "r²SCAN", "program": "dft", "energy_above_hull_meV_per_atom": 307, "magnetic_order": "ferrimagnetic"}, "notes_on_the_results": {"notes": ["The plasma frequency is 4.16 eV along a, 4.16 along b and 3.21 along c, with a root mean square of 3.87.", "The resistivity times λ is 8.91 × 10⁻¹⁶ Ω m² along a, 8.94 along b and 14.5 along c, with a harmonic mean of 10.2.", "The mean plasma frequency is 2.91 eV for the majority spin and 2.55 eV for the minority spin, which add in squares. In these sums the two spins have 0.62 and 0.30 states per eV and atom, with root-mean-square velocities of 2.52 and 3.18 × 10⁵ m/s. With one relaxation time, the current's spin polarisation is 13%, in favour of the majority spin."]}, "run_times": {"this_property": ["r²SCAN single point with band energies, 12 runs (6 atoms, 1,296 k-points, spin-polarised): from 13 s (bands at 171 k-points) to 25 s (bands at 675 k-points) on 16 vCPUs (AMD EPYC), summing to 4.0 min.", "BoltzTraP2, band interpolation and Boltzmann transport, 3 runs (6 atoms): from 8 s (12 bands, 171 irreducible k-points) to 13 s (13 bands, 1,166 irreducible k-points) on 4 vCPUs (AMD EPYC), summing to 31 s.", "BoltzTraP2, band interpolation and Boltzmann transport (6 atoms, 13 bands, 3,375 irreducible k-points): 52 s on 32 vCPUs (AMD EPYC).", "Together these used 94 vCPU-minutes."]}}